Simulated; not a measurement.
{"material": "amorphous Hf₅₈La₂₁Ti₂₁ oxide", "nominal_atomic_percent": {"Hf": 20.03, "La": 7.25, "O": 65.46, "Ti": 7.25}, "how_its_cells_were_made": "The learned potential PET-MAD-S 1.6 cooled 6 melts of about 100 atoms (starting temperature 4100 to 4400 K) at 91 to 97 K/ps, with its pressure corrected to DFT's, to 45% of their starting temperature, and then to 300 K in a few ps. VASP, in r²SCAN+rVV10 without spin, then relaxed each glass's atoms and volume at 0 K. Springs kept the hot anions from pairing. So fast a quench leaves more disorder than a real glass has, and the composition may really crystallise or unmix.", "cell": "Number 3 of 6. One cell's values scatter about the glass's.", "atoms_in_the_cell": {"Hf": 20, "La": 8, "O": 66, "Ti": 7}, "structure": {"method": "A learned potential's quench, last relaxed in r²SCAN+rVV10 by our DFT code.", "cubic_cell_side_angstrom": 10.889, "positions_angstrom": {"Hf": [[1.04, 2.59, 3.68], [3.22, 5.69, 5.14], [5.47, 10.74, 1.54], [7.86, 8.86, 2.12], [4.03, 2.19, 10.46], [7.32, 2.03, 9.08], [3.5, 0.64, 4.65], [10.88, 8.06, 1.0], [0.85, 0.64, 6.5], [6.0, 5.75, 9.59], [4.23, 5.69, 1.54], [9.26, 6.61, 7.07], [7.05, 3.54, 1.05], [0.21, 1.97, 9.45], [9.18, 1.01, 1.55], [8.79, 2.51, 6.29], [0.56, 4.25, 6.56], [3.21, 8.95, 6.67], [6.84, 1.86, 3.81], [9.55, 5.44, 10.37]], "La": [[1.61, 0.14, 1.11], [8.91, 5.31, 3.65], [7.97, 8.87, 9.35], [3.92, 3.01, 7.16], [6.13, 7.83, 4.72], [4.08, 8.75, 10.1], [2.04, 5.53, 9.35], [0.0, 8.83, 4.45]], "O": [[4.55, 9.72, 7.97], [10.81, 1.42, 2.57], [0.12, 5.74, 7.87], [2.45, 8.05, 8.41], [6.03, 9.24, 2.89], [3.82, 9.28, 1.65], [2.35, 6.67, 1.61], [7.08, 3.07, 7.33], [2.51, 4.98, 6.89], [2.63, 1.78, 2.48], [10.06, 6.89, 5.32], [9.96, 10.63, 6.12], [3.56, 3.75, 9.27], [7.27, 0.12, 8.08], [0.31, 6.43, 10.74], [8.94, 7.76, 0.45], [3.0, 2.68, 4.72], [5.52, 5.12, 7.79], [4.07, 6.32, 10.44], [1.11, 4.68, 4.68], [3.96, 0.17, 0.04], [3.19, 4.75, 3.19], [7.47, 6.09, 5.88], [6.74, 3.8, 9.9], [10.65, 6.79, 2.64], [4.06, 7.27, 6.04], [7.67, 7.06, 3.01], [4.95, 1.09, 3.24], [10.7, 3.89, 9.87], [6.76, 9.67, 0.41], [5.79, 3.51, 2.83], [2.99, 0.35, 6.62], [6.09, 5.43, 0.83], [4.44, 6.94, 3.18], [6.04, 7.72, 9.36], [0.65, 0.05, 8.48], [4.96, 4.6, 5.32], [9.42, 4.47, 6.41], [2.0, 1.86, 10.37], [8.18, 6.09, 8.99], [1.44, 0.51, 4.53], [8.68, 4.81, 1.09], [3.45, 9.43, 4.51], [6.21, 9.9, 5.91], [1.14, 9.09, 10.5], [10.19, 8.16, 8.48], [9.28, 1.99, 8.21], [8.21, 8.45, 6.93], [9.73, 9.77, 1.86], [10.46, 0.73, 10.86], [8.22, 2.0, 0.02], [7.44, 0.33, 2.45], [5.19, 1.39, 5.81], [1.23, 2.54, 7.56], [5.73, 1.84, 0.73], [1.23, 9.29, 6.56], [3.81, 3.71, 1.07], [1.97, 7.06, 4.22], [5.21, 1.58, 8.74], [8.44, 9.24, 4.3], [1.33, 8.99, 2.45], [8.27, 2.68, 2.57], [0.53, 4.12, 2.38], [10.74, 2.41, 5.44], [7.9, 1.01, 5.28], [7.51, 3.53, 4.91]], "Ti": [[8.21, 10.01, 5.9], [3.05, 8.28, 2.97], [5.61, 0.15, 7.23], [0.8, 9.07, 8.61], [3.98, 3.04, 2.87], [1.26, 5.71, 2.86], [6.51, 4.62, 6.28]]}}, "density": {"method": "The volume that VASP's r²SCAN+rVV10 gave after the learned potential's quench.", "known_error": "It was 4% from the measured density (root mean square) in 45 oxide glasses and dense films.", "g_per_cm3": 7.81}, "thermal_conductivity": {"method": "Calculated by the harmonic theory of Allen and Feldman, in r²SCAN+rVV10 without spin, by our plane-wave PAW DFT code. That relaxed the cell's atoms again at its volume, to 0.003 eV/Å, and found its force constants by perturbation theory, at 500 eV and Γ. They were interpolated to 4×4×4 wavevectors, with the long-ranged forces of the Born charges. A mode's diffusivity sums its couplings to the others by the heat flux, and we gave that sum's delta function a Gaussian's standard deviation of 1.1 meV, which is four spacings of the lower half of the modes. The modes have Bose–Einstein statistics, and the structure is frozen at every temperature. Anharmonicity, the long free paths of sound waves, any electrons' heat and a film's interfaces are left out.", "known_error": "It usually reads low, and it failed its check on films. For about 55 bulk oxide glasses at room temperature, it gave a median 0.8 of the measured value, and 0.65 to 1.1 for eight in ten. About a quarter of those were measured as diffusivities, which we multiplied by our own heat capacities. For 19 oxide and nitride films the median was 0.8 too, but that range was 0.5 to 1.6, and it predicted the changes between one laboratory's films no better than assuming none. In–Zn and In–Ga–Zn oxides read 0.45 to 0.75, and no oxide of Hf or Zr could be checked. Other temperatures are nearly unchecked, and the cold values can be much lower still, as Si₃N₄'s was at 100 K.", "at_300_k_w_per_m_k": 0.837, "along_x_y_and_z_at_300_k_w_per_m_k": [0.852, 0.858, 0.8], "by_temperature_w_per_m_k": {"100 K": 0.42, "150 K": 0.576, "200 K": 0.693, "250 K": 0.777, "300 K": 0.837, "400 K": 0.912, "500 K": 0.953, "600 K": 0.978}}, "dielectric_response": {"method": "Perturbation theory in r²SCAN+rVV10 by our DFT code, on a shifted 2×2×2 mesh, with the ions' part from the harmonic modes at Γ. One soft mode can dominate that part in a cell.", "known_error": "These weren't themselves checked against measurements. In 356 oxide cells both constants were a median 2% above those of a method in VASP, whose static constant erred by about 25% against measured oxides. That one was 1.6 to 1.8 times too high for five of nine films with much La or Zr, and only 0.4 to 0.6 of the four highest measured constants, those of Nb₂O₅, SrTa₂O₆, LaLuO₃ and a bismuth borate.", "electronic_dielectric_constant": 4.58, "static_dielectric_constant": 23.2, "mean_born_charges_e": {"Hf": 5.01, "La": 4.35, "O": -2.55, "Ti": 4.72}}, "run_times": ["r²SCAN+rVV10 relaxation, perturbation theory with a field and Allen–Feldman sums in our DFT code (101 atoms): 796 s on 16 vCPUs (AMD EPYC)."]}